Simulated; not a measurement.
{"formula": "C26H26Br2O2P2", "space_group": "P-1", "property": "effective masses", "method": {"name": "r²SCAN+rVV10 without spin–orbit coupling or phonons, as the bare bands' conductivity masses, averaged over each edge's carriers at 300 K", "program": "The DFT code and BoltzTraP2 26.3.1"}, "notes": ["A carrier's mass is the harmonic mean over directions.", "The distance to the next band is the least at one k-point, among the states within 0.1 eV of the edge.", "A density-of-states mass gives the effective density of states at 300 K, and can lie under the conductivity mass where a band isn't parabolic.", "Values are capped at 50 mₑ. A heavier mass is only rough, and the interpolation's noise can make it far too light.", "Coordinates of k are in the reciprocal axes of the conventional cell.", "The remaining notes are on the crystal's structure and ground state.", "In a crystal of molecules, the gap in r²SCAN+rVV10 was typically 35 to 45% narrower than by G₀W₀ in our tests."], "caution": "The crystal's structure or ground state is in some doubt; see the notes after the results.", "structure": {"cell": {"a": 6.79, "b": 9.045, "c": 10.657, "alpha": 109.89, "beta": 92.91, "gamma": 98.29}, "sites": [["C", "2i", 0.0329, 0.3298, 0.3125], ["C", "2i", 0.0393, 0.5295, 0.6706], ["C", "2i", 0.0531, 0.0573, 0.5676], ["C", "2i", 0.0897, 0.7984, 0.6705], ["C", "2i", 0.1191, 0.2884, 0.8821], ["C", "2i", 0.1316, 0.1271, 0.8527], ["C", "2i", 0.2327, 0.4032, 0.9935], ["C", "2i", 0.2331, 0.5166, 0.6372], ["C", "2i", 0.2834, 0.7852, 0.6348], ["C", "2i", 0.2526, 0.0816, 0.9383], ["C", "2i", 0.354, 0.6439, 0.6183], ["C", "2i", 0.3582, 0.3579, 0.076], ["C", "2i", 0.3656, 0.1975, 0.0497], ["H", "2i", 0.0006, 0.172, 0.5954], ["H", "2i", 0.0199, 0.3236, 0.8187], ["H", "2i", 0.0606, 0.5696, 0.3188], ["H", "2i", 0.1831, 0.3193, 0.286], ["H", "2i", 0.2261, 0.5287, 0.0165], ["H", "2i", 0.2164, 0.0807, 0.5681], ["H", "2i", 0.3002, 0.9632, 0.2951], ["H", "2i", 0.2914, 0.4074, 0.6254], ["H", "2i", 0.2592, 0.9566, 0.9175], ["H", "2i", 0.3781, 0.8835, 0.6194], ["H", "2i", 0.4478, 0.4496, 0.1618], ["H", "2i", 0.5039, 0.6338, 0.5901], ["H", "2i", 0.5419, 0.8375, 0.8831], ["P", "2i", 0.0029, 0.9821, 0.7012], ["O", "2i", 0.228, 0.0562, 0.2943], ["Br", "2i", 0.4102, 0.7776, 0.3092]], "relaxed_in": "r²SCAN+rVV10", "starting_structure": "a measured one from the Crystallography Open Database"}, "values": {"electron_mass_mₑ": 4.2, "electron_masses_by_direction_mₑ": {"at 6° from c": 2.7, "at 4° from the normal to the ac plane": 3.4, "at 5° from a": 20}, "electron_density_of_states_mass_mₑ": 5.4, "effective_density_of_conduction_states_at_300_K_per_cm3": 3.2e+20, "conduction_bottom_at": "zone-boundary point k = (0.5, −0.5, 0)", "distance_to_the_next_conduction_band_eV": 0.0, "hole_mass_mₑ": "over 50", "hole_masses_by_direction_mₑ": {"at 15° from the normal to the bc plane": "over 50", "at 22° from the normal to the ac plane": "over 50", "at 13° from c": "over 50"}, "hole_density_of_states_mass_mₑ": 18, "effective_density_of_valence_states_at_300_K_per_cm3": 1.9e+21, "valence_top_at": "zone-boundary point k = (0.5, −0.5, 0)", "distance_to_the_next_valence_band_eV": 0.04}, "ground_state": {"method": "r²SCAN+rVV10", "program": "dft", "energy_above_hull_meV_per_atom": 138, "magnetic_order": "none"}, "notes_on_the_results": {"notes": ["Holes, whose edge lies at the zone-boundary point k = (0.5, −0.5, 0): 58 mₑ at 15° from the normal to the bc plane, 170 at 22° from the normal to the ac plane and 330 at 13° from c, with a harmonic mean of 110. Their density-of-states mass, with all bands and valleys, is 18.0 mₑ. At the edge's own wavevector, the next band lies 0.13 eV lower. Among the states within 0.1 eV of the edge, that vertical distance falls to about 0.04 eV.", "The remaining notes are on the crystal's structure and ground state.", "The crystal's relaxation moved far from the starting structure."], "on_the_method": {"known_error": "We have no test on crystals of molecules or on bands as narrow as its electrons' and holes', whose masses depend strongly on the functional, and whose real carriers often hop as small polarons."}}, "run_times": {"this_property": ["r²SCAN+rVV10 single point with band energies, 5 runs (58 atoms, 24 k-points): from 13 s (bands at 50 k-points) to 1.9 min (bands at 320 k-points) on 16 vCPUs, summing to 3.8 min.", "BoltzTraP2, band interpolation and Boltzmann transport (58 atoms, 9 bands, 377 irreducible k-points): 6 s on 4 vCPUs (AMD EPYC).", "Together these used 62 vCPU-minutes."]}}